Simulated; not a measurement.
{"formula": "C9H11Cl3N6Pt", "space_group": "P2_1/m", "property": "effective masses", "method": {"name": "r²SCAN+rVV10 without spin–orbit coupling or phonons, as the bare bands' conductivity masses, averaged over each edge's carriers at 300 K", "program": "The DFT code and BoltzTraP2 26.3.1"}, "notes": ["A carrier's mass is the harmonic mean over directions.", "The distance to the next band is the least at one k-point, among the states within 0.1 eV of the edge.", "A density-of-states mass gives the effective density of states at 300 K, and can lie under the conductivity mass where a band isn't parabolic.", "Spin–orbit coupling on its heavy atoms can change the masses markedly.", "Values are capped at 50 mₑ. A heavier mass is only rough, and the interpolation's noise can make it far too light.", "Coordinates of k are in the reciprocal axes of the conventional cell.", "The remaining notes are on the crystal's structure and ground state.", "In a crystal of molecules, the gap in r²SCAN+rVV10 was typically 35 to 45% narrower than by G₀W₀ in our tests."], "values": {"electron_mass_mₑ": 40, "electron_masses_by_direction_mₑ": {"along b": 21, "at 20° from a": 48, "at 20° from the normal to the ab plane": "over 50"}, "electron_density_of_states_mass_mₑ": 19, "effective_density_of_conduction_states_at_300_K_per_cm3": 2e+21, "conduction_bottom_at": "near k = (0.17, 0, −0.32)", "distance_to_the_next_conduction_band_eV": 0.0, "hole_mass_mₑ": 11, "hole_masses_by_direction_mₑ": {"at 3° from [101]": 4.5, "at 9° from [10−1]": 40, "along b": "over 50"}, "hole_density_of_states_mass_mₑ": 11, "effective_density_of_valence_states_at_300_K_per_cm3": 9.6e+20, "valence_top_at": "zone-boundary point k = (0, 0, 0.5)", "distance_to_the_next_valence_band_eV": 0.0}, "structure": {"cell": {"a": 6.822, "b": 13.351, "c": 7.544, "beta": 94.51}, "sites": [["Pt", "2e", 0.1826, 0.25, 0.4889], ["C", "2e", 0.3298, 0.25, 0.8809], ["C", "2e", 0.5076, 0.25, 0.9841], ["C", "2e", 0.651, 0.25, 0.8622], ["C", "4f", 0.2737, 0.0697, 0.2562], ["C", "4f", 0.4064, 0.5481, 0.6849], ["C", "4f", 0.4313, 0.0096, 0.2162], ["N", "2e", 0.3713, 0.25, 0.7094], ["N", "2e", 0.5671, 0.25, 0.6955], ["N", "4f", 0.3382, 0.1401, 0.3729], ["N", "4f", 0.467, 0.6265, 0.5931], ["H", "2e", 0.1806, 0.25, 0.9181], ["H", "2e", 0.5297, 0.25, 0.127], ["H", "2e", 0.809, 0.25, 0.8837], ["H", "4f", 0.121, 0.0676, 0.2082], ["H", "4f", 0.2546, 0.5248, 0.6701], ["H", "4f", 0.3954, 0.6675, 0.4911], ["H", "4f", 0.4274, 0.5539, 0.1277], ["Cl", "2e", 0.9562, 0.25, 0.2388], ["Cl", "4f", -0.0004, 0.1269, 0.6152]], "relaxed_in": "r²SCAN+rVV10", "starting_structure": "a measured one from the Crystallography Open Database"}, "ground_state": {"method": "r²SCAN+rVV10", "program": "dft", "energy_above_hull_meV_per_atom": 304, "magnetic_order": "none"}, "notes_on_the_results": {"notes": ["The conduction band comes within 0.02 eV of its bottom at the zone-boundary point k = (0, 0, 0.5) too.", "Electrons, whose edge lies at a point near k = (0.17, 0, −0.32): 21.2 mₑ along b, 48.3 at 20° from a and 150 at 20° from the normal to the ab plane, with a harmonic mean of 40.4. Their band comes within 0.02 eV of that edge at the zone-boundary point k = (0, 0, 0.5), where the gap counts as direct. Their density-of-states mass, with all bands and valleys, is 18.5 mₑ. At the edge's own wavevector, the next band lies 0.06 eV higher. Among the states within 0.1 eV of the edge, that vertical distance falls to zero.", "Holes, whose edge lies at the zone-boundary point k = (0, 0, 0.5): 4.52 mₑ at 3° from [101], 40.1 at 9° from [10−1] and 67 along b, with a harmonic mean of 11.5. Their density-of-states mass, with all bands and valleys, is 11.4 mₑ. At the edge's own wavevector, the next band lies 0.02 eV lower. Among the states within 0.1 eV of the edge, that vertical distance falls to zero."], "on_the_method": {"known_error": "We have no test on crystals of molecules or on bands as narrow as its electrons' and holes', whose masses depend strongly on the functional, and whose real carriers often hop as small polarons."}}, "run_times": {"this_property": ["r²SCAN+rVV10 single point with band energies, 5 runs (60 atoms, 18 k-points): from 16 s (bands at 1 k-point) to 2.1 min (bands at 320 k-points) on 16 vCPUs (Intel Xeon), summing to 6.6 min.", "BoltzTraP2, band interpolation and Boltzmann transport (60 atoms, 10 bands, 187 irreducible k-points): 3 s on 4 vCPUs (AMD EPYC).", "Together these used 1.8 vCPU-hours."]}}